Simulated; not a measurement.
{"formula": "InAlP2", "space_group": "I-42d", "property": "an insulator's gap by GW with its levels iterated, and r²SCAN's screening held", "method": {"name": "evGW₀, starting from the crystal as relaxed in r²SCAN", "program": "VASP 6.6.1; our DFT code", "as_run": ["evGW₀, by VASP on top of our DFT code's G₀W₀, on the structure that r²SCAN relaxed in our DFT code, without spin–orbit coupling or phonons. The levels in G are iterated, while the orbitals and the screening stay r²SCAN's."], "by_quantity": ["band gap, least direct gap: evGW₀"], "in_general": "The quasiparticle levels are put back into the Green's function until they reproduce themselves, while the orbitals and the screening stay r²SCAN's. That suits s and p semiconductors, and fails where r²SCAN's bands are poor. Spin–orbit coupling and phonons are left out. On nine simple solids it missed measured gaps, with phonons' effect removed, by 0.1 eV on average and 0.4 at worst. Our DFT code calculates the first step and VASP the further cycles. Our own scripts extrapolate the first step in plane waves and k-points, add the cycles' change, and interpolate onto denser bands.", "caveats": ["The real crystal is zinc blende with In and Al at random. This is an ordered model of it, of the chalcopyrite type."]}, "notes": ["evGW₀, by VASP on top of our DFT code's G₀W₀, on the structure that r²SCAN relaxed in our DFT code, without spin–orbit coupling or phonons. The levels in G are iterated, while the orbitals and the screening stay r²SCAN's."], "values": {"band_gap_by_evGW₀_in_eV": 2.64, "least_direct_gap_by_evGW₀_in_eV": 2.64}, "structure": {"cell": {"a": 5.691, "c": 11.327}, "sites": [["In", "4a", 0, 0, 0], ["Al", "4b", 0, 0, 0.5], ["P", "8d", 0.2773, 0.25, 0.125]], "relaxed_in": "r²SCAN", "starting_structure": "a calculated one from the Alexandria database"}, "notes_on_the_results": {"notes": ["Band gap by evGW₀: 2.64 eV, direct, at Γ.", "Between the two edge states r²SCAN gives a gap of 2.00 eV, one step of GW from it gives 2.57 and evGW₀ gives 2.64.", "One step keeps only the share Z of the correction, 0.77 at the top and 0.80 at the bottom, and iterating the levels restores part of the rest.", "Convergence: the first step is our DFT code's, extrapolated in its k-mesh and basis, with a remainder that is fitted to higher cutoffs in small cells. What the cycles add to it is VASP's, on 16 k-points with the screening cut off at 100 eV. The numerical error is about ±0.08 eV, its largest part from the first step's extrapolations.", "Spin–orbit coupling changes r²SCAN's gap by under 0.02 eV, which isn't included."], "on_the_method": {"caveats": ["The numerical error is about ±0.08 eV, its largest part from the first step's extrapolations."], "uncertainty_of_the_calculation": {"band gap": "0.08 eV"}}}, "run_times": {"this_calculation": ["Our DFT code, G₀W₀@r²SCAN quasiparticle energies with their ground state, 7 runs (8 atoms): from 11 s (4 k-points, 442 bands, 100 eV screening cutoff) to 75 s (75 k-points, 442 bands, 100 eV screening cutoff) on 4 vCPUs (AMD EPYC), summing to 4.3 min.", "Our DFT code, r²SCAN single point with band energies, 2 runs (8 atoms, 75 k-points): 4 s (bands at 1 k-point) and 9 s (bands at 15 k-points) on 4 vCPUs (AMD EPYC).", "Our DFT code, r²SCAN+SOC single point with band energies (8 atoms, 75 k-points, with a search for the band edges over many further k-points): 10 s on 16 vCPUs (AMD EPYC)."]}}